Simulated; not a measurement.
{"formula": "MgCoCm2O6", "space_group": "P2_1/c", "property": "relaxed structure and formation energy", "method": {"name": "r²SCAN+U (U = 2.3 eV on Co)", "program": "dft", "known_error": "On oxides and halides with a U in our tests, it missed measured formation enthalpies by 0.03 eV per atom and volumes by 1% on average."}, "notes": ["DFT took every step of the relaxation. No distortion of lower symmetry was looked for, except any that an order of spins or orbitals brings, so the crystal may be unstable against one.", "The values with spin–orbit coupling rest on a further run, with no atom moved and the spins started along c. All the others leave it out. With Pa to Cm we haven't tested the coupling's effect on the formation energy against measurement, and it can differ much between functionals and between programs.", "The hull is built from a list of measured and predicted phases of these elements, in the same method. Most of those were relaxed by a learned potential and then loosely by DFT, which in a few left the potential's cell as it was.", "The energies of the metals with a U, and of O₂, F₂ and Cl₂, each have a shift that is fitted to measured formation enthalpies.", "The density takes Cm's mass number as 247.", "A label such as O1 counts that element's sites, in the structure's order.", "Our list of phases has no other structure of this formula, so none was compared.", "Nearly all the compounds of Cm from which the hull is built are copies of like elements' compounds, so a missing competing phase is likelier than usual.", "Curium has no stable isotope, so this crystal is radioactive.", "In our tests on oxides, the gap in r²SCAN with a U missed measured ones by 0.5 eV on average, and was about as often too wide as too narrow.", "With spin–orbit coupling a gap in r²SCAN+U is usually too narrow, so it needn't be nearer the real one than the gap without.", "r²SCAN+U can choose the wrong magnetic order, or give one to a crystal that really has none."], "caution": "Some of these results are doubtful; see the notes after them.", "values": {"formation_energy_eV_per_atom": -2.744, "energy_above_hull_meV_per_atom": 34, "band_gap_eV": 1.18, "gap_is_direct": false, "least_direct_gap_eV": 1.25, "density_g_per_cm3": 9.97, "volume_Å3_per_atom": 11.22, "magnetic_order": "antiferromagnetic", "kind_of_order_is_decided_in_this_method": false, "net_moment_μB_per_formula_unit": 0.0, "formation_energy_with_spin_orbit_eV_per_atom": -2.731, "band_gap_with_spin_orbit_eV": 0.73, "dimensions_of_bonding": 3, "is_polar": false, "nearest_neighbours_Å": {"Co–O": 1.88, "Mg–O": 2.04, "Cm–O": 2.34}, "neighbours": {"Mg": "6 O (2 at 2.04 and 4 at 2.05 Å) [MgO₆ octahedron]", "Co": "6 O (4 at 1.88 and 2 at 1.90 Å) [CoO₆ octahedron]", "Cm": "8 O at 2.34 to 2.70 Å [2 more O at 3.09 to 3.16 Å]", "O1": "1 Co at 1.88 Å, 1 Mg at 2.04 Å and 2 Cm at 2.34 and 2.41 Å", "O2": "1 Co at 1.88 Å, 1 Mg at 2.05 Å and 3 Cm (1 at 2.37, 1 at 2.54 and 1 at 2.70 Å)", "O3": "1 Co at 1.90 Å, 1 Mg at 2.05 Å and 3 Cm (1 at 2.38, 1 at 2.53 and 1 at 2.69 Å)"}, "shortest_distances_of_other_pairs_Å": {"Mg–Cm": 3.12, "Co–Cm": 3.12, "Cm–Cm": 3.74, "Mg–Co": 3.81}, "lowest_mixture_of_other_formulas": [{"formula": "Cm7O12", "space_group": "R-3", "share_of_atoms": 0.356, "formation_energy_eV_per_atom": -3.4, "structure_is_by_analogy": true}, {"formula": "MgCo2O4", "space_group": "Fd-3m", "share_of_atoms": 0.35, "formation_energy_eV_per_atom": -1.78, "structure_is_from": "the Materials Project"}, {"formula": "Cm11O20", "space_group": "P-1", "share_of_atoms": 0.194, "formation_energy_eV_per_atom": -3.302, "structure_is_by_analogy": true}, {"formula": "MgO", "space_group": "Fm-3m", "share_of_atoms": 0.1, "formation_energy_eV_per_atom": -3.047, "structure_is_from": "the Materials Project"}], "energy_above_that_mixture_meV_per_atom": 34}, "structure": {"cell": {"a": 5.371, "b": 5.479, "c": 9.315, "beta": 125.04}, "sites": [["Mg", "2a", 0, 0, 0], ["Co", "2d", 0.5, 0, 0.5], ["Cm", "4e", 0.2622, 0.049, 0.7499], ["O", "4e", 0.1782, 0.0204, 0.2607], ["O", "4e", 0.2644, 0.7008, 0.0429], ["O", "4e", 0.3458, 0.2211, 0.0451]], "relaxed_in": "r²SCAN+U (U = 2.3 eV on Co)", "before_relaxation": {"source": "a guess, made by putting other elements into another crystal's structure, with its cell estimated from like compounds, by learned potentials and a fit to DFT's volumes", "space_group": "P2_1/c", "cell": {"a": 5.346, "b": 5.486, "c": 9.261, "beta": 125.16}, "sites": [["Mg", "2a", 0, 0, 0], ["Co", "2d", 0.5, 0, 0.5], ["Cm", "4e", 0.2639, 0.0568, 0.7494], ["O", "4e", 0.1725, 0.0242, 0.2603], ["O", "4e", 0.2608, 0.6968, 0.045], ["O", "4e", 0.3538, 0.2178, 0.048]]}}, "notes_on_the_results": {"notes": ["One compound that might be among its lowest competing phases, Co₃Cm₄O₁₀ (structure by analogy, space group P2_1/c, with 68 atoms in its primitive cell), went uncalculated, so the energy above the hull may be too low.", "Through its 6 O, Mg shares faces with 2 Cm, edges with 4 Cm, and corners with 6 Co and 2 Cm. Through its 6 O, Co shares faces with 2 Cm, edges with 4 Cm, and corners with 6 Mg and 2 Cm. Through its 8 O, Cm shares faces with 1 Mg and 1 Co, edges with 2 Mg, 2 Co and 4 Cm, and corners with 1 Mg, 1 Co and 6 Cm.", "The formation energy is relative to hcp Mg, Co's fitted energy, antiferromagnetic distorted double hcp Cm and O₂'s fitted energy.", "The relaxed crystal is itself among the listed phases, one built by analogy with a form of Sm₂MgCoO₆.", "The magnetic order is undecided, since the lowest states are too close to rank with confidence.", "Occupations of the d shells' natural orbitals, out of 1 for each spin, with U = 2.3 eV on Co: Co, majority 1.00 × 2, 0.99, 0.55, 0.53 and minority 1.00, 0.99, 0.41, 0.40, 0.19.", "The electrons with a U may settle in several states, and this is the lowest that a search found in this cell.", "The band gap is indirect, from the zone-boundary point k = (0.5, 0, −0.5) to the zone-boundary point k = (0.5, 0.5, −0.5). The least direct gap lies at the zone-boundary point k = (0.5, 0.5, −0.5). Here k is in the reciprocal axes of the conventional cell."]}, "run_times": {"relaxation_and_ground_state": ["r²SCAN+U single point, 10 runs (20 atoms, spin-polarised): from 41 s (24 k-points, light settings) to 2.2 min (36 k-points) on 4 vCPUs (Intel Xeon), summing to 15 min.", "r²SCAN+U single point, 24 runs (spin-polarised): from 12 s (20 atoms, 36 k-points, light settings) to 3.9 min (20 atoms, 392 k-points) on 16 vCPUs, summing to 19 min.", "r²SCAN+U search for the lowest filling of the orbitals, 2 runs (20 atoms, 12 k-points, spin-polarised, light settings): 37 s to 6.5 min each on 4 vCPUs (Intel Xeon).", "r²SCAN+U relaxation, 5 runs (20 atoms, spin-polarised): from 3.1 min (168 k-points, 2 steps) to 16 min (200 k-points, 6 steps) on 16 vCPUs (Intel Xeon), summing to 50 min.", "r²SCAN+U single point with band energies, 3 runs (20 atoms, spin-polarised): from 26 s (36 k-points, bands at 16 k-points) to 3.8 min (200 k-points, bands at 153 k-points) on 16 vCPUs (Intel Xeon), summing to 6.8 min.", "r²SCAN+U+SOC single point with band energies, 2 runs (20 atoms, 36 k-points): 6.4 min (bands at 16 k-points) and 39 min (with a search for the band edges over many further k-points) on 16 vCPUs (Intel Xeon).", "Together these used 34 vCPU-hours."]}}